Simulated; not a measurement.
{"formula": "NpFe2Ge2", "space_group": "C2/m", "property": "altermagnetism and spin splitting", "method": {"name": "r²SCAN", "program": "dft", "known_error": "Its classing of a given order agreed with a second analysis for all 137 antiferromagnets in our tests, so it is as sure as the calculated order and structure."}, "notes": ["These values belong to the calculated collinear order, which may well not be the real one, and another order would have others.", "The values leave out spin–orbit coupling.", "The remaining notes are on the crystal's structure and ground state.", "A partly filled 5f shell has several states in r²SCAN, and a calculation can end in one that is up to 0.1 eV per atom above the lowest, with another gap and another ranking of the magnetic orders. In our tests, r²SCAN's volumes for metals with moments on uranium, plutonium or americium ran from 6% too small to 15% too large. An order of the 5f electrons can distort a crystal far more here than it really does: in our tests it strained a cubic one by 3.5%.", "The moments on neptunium are the spins alone, without the orbital moment, which opposes the spin and is usually as large or larger. The real moments on neptunium, and their order, may be quite different, and in many such metals they vanish.", "DFT can miss strong correlation in the 5f bands of neptunium, so the real states at the Fermi level may be quite different.", "r²SCAN can give a metal moments that are too large, or that the real one lacks, and can choose the wrong order."], "structure": {"cell": {"a": 11.133, "b": 4.016, "c": 4.061, "beta": 108.41}, "sites": [["Np", "2a", 0, 0, 0], ["Fe", "4i", 0.2482, 0, 0.8008], ["Ge", "4i", 0.38, 0, 0.4134]], "relaxed_in": "r²SCAN", "starting_structure": "a calculated one from the Materials Project"}, "values": {"is_altermagnet": false, "largest_spin_moment_within_a_sphere_μB": 3.73}, "ground_state": {"method": "r²SCAN", "program": "dft", "energy_above_hull_meV_per_atom": 0, "magnetic_order": "antiferromagnetic"}, "notes_on_the_results": {"notes": ["In the calculated order, spins are parallel out to 2.57 Å, and opposed in all of the Fe–Np pairs at 3.11 Å and in all of the Fe–Fe pairs at 3.17 Å. The real crystal's pattern can be another.", "It isn't an altermagnet, since a translation takes one spin's atoms to the other's, which makes the two spins' bands the same at every k-point. None of the orders that were searched is one.", "The remaining notes are on the crystal's structure and ground state.", "The crystal's relaxation began in space group I4/mmm with 5 atoms in the primitive cell, and didn't keep that symmetry."]}}